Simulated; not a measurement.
{"formula": "TaVO5", "space_group": "Pnma", "property": "Seebeck coefficient against doping and temperature", "of": {"carriers": "holes"}, "method": {"name": "Boltzmann equation at a constant relaxation time, on HSE06's bands with spin–orbit coupling, as our own script fitted them to its levels and r²SCAN's", "program": "The DFT code and BoltzTraP2 26.3.1", "known_error": "In our only tests with gaps over 1 eV in r²SCAN, on three oxides and TiCoSb, whose gaps reach 2.2 eV, it fell short of all 14 measured coefficients, typically by a third. Our checks add no k-points between the lines that a note describes, so a value can occasionally be off by several times what they show, above all where many bands cross near an edge, as in a supercell."}, "notes": ["Each mass is that of one parabolic band with as many holes and the same conductivity or Seebeck coefficient.", "While one sign of carrier conducts, the coefficient depends on how the relaxation time changes with energy, and not on its length. The second set of values has scattering in proportion to the density of states, which in doped crystals missed measurements by more, nearly always falling short, and sometimes had the wrong sign.", "Doping only moves the Fermi level in the static crystal's bands, which is crude at 10²¹ per cm³. Phonon drag and polarons are left out, and whether the crystal can be so doped or so heated isn't calculated.", "The remaining notes are on the crystal's structure and ground state.", "In our tests on thirteen oxides of pentavalent V, the gap in r²SCAN was from 13% narrower than the measured one to 30% wider, and more often wider."], "caution": "Some of these results are doubtful; see the notes after them.", "values": {"net_doping_per_cm3": [1e+18, 1e+19, 1e+20, 1e+21], "seebeck_coefficient_microvolt_per_K": {"300 K": [687, 489, 292, 104], "600 K": [746, 548, 349, 152], "900 K": [780, 582, 384, 186]}, "seebeck_coefficient_with_scattering_by_density_of_states_microvolt_per_K": {"300 K": [666, 468, 274, 114], "600 K": [738, 540, 342, 145], "900 K": [763, 565, 366, 164]}, "seebeck_coefficient_by_axis_microvolt_per_K": {"a": {"300 K": [665, 466, 268, 69], "600 K": [765, 567, 371, 206], "900 K": [877, 679, 482, 304]}, "b": {"300 K": [700, 502, 305, 112], "600 K": [749, 550, 351, 148], "900 K": [772, 574, 375, 173]}, "c": {"300 K": [637, 439, 240, 52], "600 K": [723, 524, 328, 156], "900 K": [789, 591, 394, 212]}}, "conductivity_over_relaxation_time_1e18_per_ohm_m_s": {"300 K": [0.011, 0.11, 1.1, 9.7], "600 K": [0.0094, 0.094, 0.93, 8.5], "900 K": [0.0079, 0.079, 0.78, 7.2]}, "conductivity_over_relaxation_time_by_axis_1e18_per_ohm_m_s": {"a": {"300 K": [0.0017, 0.017, 0.16, 1.2], "600 K": [0.0013, 0.013, 0.12, 1.1], "900 K": [0.0014, 0.014, 0.14, 1.5]}, "b": {"300 K": [0.026, 0.26, 2.6, 25], "600 K": [0.023, 0.23, 2.3, 22], "900 K": [0.019, 0.19, 1.9, 18]}, "c": {"300 K": [0.006, 0.06, 0.56, 3.1], "600 K": [0.0036, 0.035, 0.34, 2.7], "900 K": [0.0029, 0.029, 0.29, 2.6]}}, "fermi_level_below_the_valence_band_top_eV": {"300 K": [-0.15, -0.09, -0.03, 0.06], "600 K": [-0.35, -0.23, -0.1, 0.04], "900 K": [-0.56, -0.38, -0.2, 0.0]}, "conductivity_mass_in_electron_masses": {"300 K": [2.5, 2.5, 2.6, 2.9], "600 K": [3.0, 3.0, 3.0, 3.3], "900 K": [3.6, 3.6, 3.6, 3.9]}, "seebeck_mass_in_electron_masses": {"300 K": [4.5, 4.5, 4.4, 3.8], "600 K": [3.5, 3.5, 3.5, 3.1], "900 K": [3.1, 3.1, 3.1, 2.8]}, "highest_power_factor_over_relaxation_time_1e10_W_per_m_K2_s": {"300 K": 13, "600 K": 20, "900 K": 25}, "doping_at_that_power_factor_per_cm3": {"300 K": 4e+20, "600 K": 7e+20, "900 K": 1e+21}, "seebeck_coefficient_at_that_power_factor_microvolt_per_K": {"300 K": 171, "600 K": 184, "900 K": 186}, "gap_of_these_bands_eV": 3.54}, "structure": {"cell": {"a": 11.895, "b": 5.55, "c": 6.974}, "sites": [["Ta", "4c", 0.0586, 0.25, 0.1573], ["V", "4c", 0.3456, 0.25, 0.9702], ["O", "4a", 0, 0, 0], ["O", "4c", 0.2046, 0.25, 0.0275], ["O", "4c", 0.423, 0.25, 0.1771], ["O", "8d", 0.1237, -0.0005, 0.342]], "relaxed_in": "r²SCAN", "starting_structure": "a measured one from the Crystallography Open Database"}, "ground_state": {"method": "r²SCAN", "program": "dft", "energy_above_hull_meV_per_atom": 0, "magnetic_order": "none"}, "notes_on_the_results": {"notes": ["The bands are r²SCAN's, corrected by a fit to HSE06's own levels at 35 k-points. Near the edges the fit misses a point that is left out of it by about 2 meV, on average.", "The bands have a gap of 3.54 eV, against a gap of 2.55 eV in r²SCAN with spin–orbit coupling.", "Within 0.3 eV of their top, the valence bands have maxima at the zone-boundary point k = (0.5, 0, 0.5) (one valley, shared by 2 bands), at Γ (one valley, 0.02 eV lower), at a point near k = (0, 0, 0.37) (2 valleys, 0.18 eV lower) and at a point near k = (0.5, 0, 0.28) (2 valleys, 0.24 eV lower). Here k is in the reciprocal axes of the conventional cell. Valleys with a barrier of under 15 meV between them count as one. Where two bands cross, the interpolation can make the crossing look like a valley.", "The sums count the calculated bands' states within 1.2 eV of the band edges, with BoltzTraP2's limit on the Fermi function's argument (fd._FD_XMAX) set to 60. For the second set, our script finds the mean squared velocity at each energy in bins of 0.005 meV, on up to eight randomly shifted k-meshes.", "BoltzTraP2 interpolated the bands from 378 k-points that symmetry leaves distinct, and misses further points near the edges by about 2 meV. The crystal's lattice planes lie up to 11.9 Å apart, so each k-point near a band edge was put on a line of 16 across the zone, at right angles to those planes. As a check, the sums were repeated with lines of half as many, and with a Fourier series that is smoother from one line to the next, each time with other random shifts. That changes the given tables of Seebeck coefficients and conductivities by 5% or less, with a coefficient's size taken as at least 86 μV/K and at most 500.", "The values without an axis are for grains of all orientations side by side. It can conduct under 5% as well along a as it does at best, so the coefficient there is of little use.", "The highest power factor is sought among the dopings of 10¹⁷ to 10²¹ per cm³ that give the coefficient the carriers' own sign, and leave the Fermi level within 0.5 eV of the gap. At 900 K it is still rising at one of those limits."]}, "run_times": {"this_property": ["r²SCAN+SOC single point with band energies, 10 runs (28 atoms, 24 k-points): from 24 s (bands at 5 k-points) to 3.2 min (bands at 59 k-points) on 16 vCPUs, summing to 15 min.", "Gaussian-process model of a hybrid's correction to the bands, 3 runs: 2 s each on 4 vCPUs (AMD EPYC), summing to 6 s.", "HSE06+SOC single point with band energies, 4 runs (28 atoms, 8 k-points, light settings): from 1.9 min (bands at 6 k-points) to 2.9 min (bands at 9 k-points) on 32 vCPUs (AMD EPYC), summing to 9.1 min.", "BoltzTraP2, band interpolation and Boltzmann transport, 3 runs (28 atoms, 21 bands): from 23 s (205 irreducible k-points) to 32 s (378 irreducible k-points) on 4 vCPUs (AMD EPYC), summing to 85 s.", "BoltzTraP2, band interpolation and search for valleys (28 atoms, 21 bands, 89 irreducible k-points): 3 s on 4 vCPUs (AMD EPYC).", "Together these used 8.9 vCPU-hours."]}}